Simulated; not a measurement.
{"formula": "Mg3Pd2Cu", "space_group": "P4/mmm", "property": "plasma frequency and Fermi velocity", "method": {"name": "r²SCAN", "program": "The DFT code and BoltzTraP2 26.3.1", "known_error": "In our tests on 28 metals, its plasma frequencies missed the measured ones by 13% in the median and were mostly too high, most of all in the magnets Fe and FeSn, at 1.7 and 2.6 times the measured."}, "notes": ["BoltzTraP2 interpolated the bands from 3542 irreducible k-points. The sums over the Fermi surface are at 300 K, without spin–orbit coupling. The plasma frequency is Drude's, unscreened. All electrons are taken to have one mean free path λ, which isn't calculated. Correlations that make electrons heavier are left out."], "values": {"plasma_frequency_eV": 7.28, "rms_fermi_velocity_1e5_m_per_s": 9.34, "resistivity_times_mean_free_path_1e-16_ohm_m2": 9.14, "lowest_plasma_frequency_eV": 7.13, "highest_plasma_frequency_eV": 7.57, "resistivity_times_mean_free_path_along_best_axis_1e-16_ohm_m2": 8.97, "resistivity_times_mean_free_path_along_worst_axis_1e-16_ohm_m2": 9.51}, "structure": {"cell": {"a": 3.121, "c": 9.58}, "sites": [["Mg", "1a", 0, 0, 0], ["Mg", "2g", 0, 0, 0.3355], ["Pd", "2h", 0.5, 0.5, 0.169], ["Cu", "1d", 0.5, 0.5, 0.5]], "relaxed_in": "r²SCAN", "starting_structure": "a calculated one from the Alexandria database"}, "ground_state": {"method": "r²SCAN", "program": "dft", "energy_above_hull_meV_per_atom": 25, "magnetic_order": "none"}, "notes_on_the_results": {"notes": ["The plasma frequency is 7.13 eV in the ab plane and 7.57 along c, with a root mean square of 7.28. On their own k-mesh, these sums have 0.36 states per eV and atom at the Fermi level.", "The resistivity times λ is 8.97 × 10⁻¹⁶ Ω m² in the ab plane and 9.51 along c, with a harmonic mean of 9.14."]}, "run_times": {"this_property": ["r²SCAN single point with band energies, 6 runs (6 atoms, 486 k-points): from 10 s (bands at 90 k-points) to 51 s (bands at 320 k-points) on 4 vCPUs, summing to 2.3 min.", "r²SCAN single point with band energies, 4 runs (6 atoms, 486 k-points): from 8 s (bands at 528 k-points) to 12 s (bands at 1,771 k-points) on 16 vCPUs, summing to 42 s.", "BoltzTraP2, band interpolation and Boltzmann transport, 4 runs (6 atoms, 6 bands): from 14 s (90 irreducible k-points) to 25 s (1,360 irreducible k-points) on 4 vCPUs (AMD EPYC), summing to 69 s.", "BoltzTraP2, band interpolation and Boltzmann transport (6 atoms, 6 bands, 3,542 irreducible k-points): 86 s on 32 vCPUs (AMD EPYC).", "Together these used 71 vCPU-minutes."]}}